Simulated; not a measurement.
{"formula": "Tb3InN", "space_group": "Pm-3m", "property": "shifts of the vibrations at Γ with pressure", "method": {"name": "harmonic modes at Γ, from force constants by perturbation theory in r²SCAN, in cells with 2% less and more volume, with the shape and atoms relaxed", "program": "Our DFT code, with our own scripts for the modes and their slopes", "known_error": "In our only test on a metal, Sb, the slope was nearly twice the measured one, while in 14 insulators without moments, half of 62 measured slopes, all under 10 cm⁻¹ per GPa, were met within 0.4."}, "notes": ["A Grüneisen parameter is −d ln ν/d ln V, and a slope is that times the frequency over the bulk modulus, both at zero pressure and 0 K.", "In our tests, two codes' Grüneisen parameters differed by up to 0.15 for lines above 170 cm⁻¹, and mostly by up to 0.4 for those from 90 to 150, and none under 90 was compared. For a line near 90 cm⁻¹ that pressure softens fast, they were −5.9 and −4.4.", "In our tests on 20 non-magnetic metals in r²SCAN, 1.5 times the k-points along each axis changed the highest line's Grüneisen parameter by 3% or less in 18, and by 10 and 14% in the other two.", "The k-points can move a metal's low modes far: in our tests a denser mesh raised one by half in one metal, and made a large imaginary one real in another.", "Our tests of these vibrations against measurement had no crystal with a partly filled 4f shell in the core.", "The remaining notes are on the crystal's structure and ground state.", "Tb is calculated as trivalent, with its 4f electrons held in the core, so their moment and levels are left out. Its PAW file is pslibrary's, regenerated with an added f projector that was set by agreement with VASP."], "caution": "Some of these results are doubtful; see the notes after them.", "values": {"highest_mode_slope_cm-1_per_GPa": 8.0, "highest_mode_gruneisen_parameter": 1.87, "least_gruneisen_parameter_of_modes_from_50_cm-1": 0.6, "modes": [{"frequency_cm-1": 105, "symmetry": "T1u", "allowed_in": "infrared", "gruneisen_parameter": 2.0, "slope_cm-1_per_GPa": 2.2, "kinetic_energy_and_motion": "In 81%, Tb 19%"}, {"frequency_cm-1": 107, "symmetry": "T2u", "allowed_in": "neither Raman nor infrared", "gruneisen_parameter": 0.6, "slope_cm-1_per_GPa": 0.7, "kinetic_energy_and_motion": "Tb 100%"}, {"frequency_cm-1": 155, "symmetry": "T1u", "allowed_in": "infrared", "gruneisen_parameter": 1.2, "slope_cm-1_per_GPa": 2.0, "kinetic_energy_and_motion": "Tb 99%"}, {"frequency_cm-1": 400, "symmetry": "T1u", "allowed_in": "infrared", "gruneisen_parameter": 1.87, "slope_cm-1_per_GPa": 8.0, "kinetic_energy_and_motion": "N 97%; stretches Tb–N"}], "bulk_modulus_GPa": 93}, "structure": {"cell": {"a": 4.825}, "sites": [["Tb", "3c", 0, 0.5, 0.5], ["In", "1a", 0, 0, 0], ["N", "1b", 0.5, 0.5, 0.5]], "relaxed_in": "r²SCAN", "starting_structure": "a measured one from the Crystallography Open Database"}, "ground_state": {"method": "r²SCAN", "program": "our DFT code", "energy_above_hull_meV_per_atom": 0, "magnetic_order_without_4f_moments": "none"}, "repeats": [{"of": "the vibrations' shifts with pressure", "report": ["The three cells' force constants were calculated again, by displacements in VASP with r²SCAN, which gives a Grüneisen parameter of 0.61 at 107 cm⁻¹ and 1.96 at 393 cm⁻¹. The strained cells and the bulk modulus are the first calculation's, and weren't repeated. The k-mesh is finer than the first calculation's, so a difference may come from the mesh as well as from the program.", "The f projector that our DFT code uses for Tb was set by agreement with VASP, so the two codes aren't wholly independent here."]}], "notes_on_the_results": {"notes": ["If it's really a metal, free electrons largely hide the infrared lines.", "A separate calculation of its harmonic spectrum, by frozen waves, found no imaginary mode at its own wavevectors."]}, "run_times": {"this_property": ["Our DFT code, r²SCAN relaxation in a fixed cell, 3 runs (5 atoms, 864 k-points, 1 step): 13 to 14 s each on 4 vCPUs (Intel Xeon), summing to 40 s.", "Our DFT code, r²SCAN DFPT Γ-point phonons with their ground state, 3 runs (5 atoms, 864 k-points): 44 s to 2.2 min each on 16 vCPUs, summing to 4.5 min.", "Together these used 75 vCPU-minutes."]}}